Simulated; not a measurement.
{"formula": "HoIr2", "space_group": "Fd-3m", "property": "relaxed structure and ground state", "method": {"name": "PBEsol", "program": "our DFT code", "in_general": "The crystal is relaxed with density functional theory in our DFT code, a plane-wave PAW code, using PBEsol, a GGA functional, with spin. DFT starts from a learned potential's guess (PET-MAD or PET-OMat) where that lies near the starting structure, and from the starting structure too where the guess goes far. A few collinear magnetic orders are tried wherever a moment survives, and the relaxation keeps the starting symmetry unless such an order lowers it. All this is at 0 K, for perfectly ordered crystals, without zero-point energy, spin–orbit coupling, a Hubbard U or long-range dispersion forces.", "caveats": ["Holding 4f in the core can leave false steps in formation energy against La and Lu, which keep it in the valence. We haven't measured them in PBEsol. A frozen 4f shell overstates the lanthanides' contraction. In our r²SCAN tests against measured cells, insulators' volumes were typically 2% too large with Pr or Nd and 1 to 2% too small with Dy to Tm, against 0.5% too large with Y, La or Lu.", "Our PAW files hold the 4f electrons of Ho in the core, as those of a trivalent ion, so its 4f moments and levels are left out unless a method treats that shell by name."]}, "notes": ["Ho is calculated as trivalent, with its 4f electrons held in the core, so their moment and levels are left out. Its PAW file is pslibrary's, regenerated by Quantum ESPRESSO 7.5's atomic code with an added f projector that was set by agreement with VASP.", "Holding 4f in the core can leave false steps in formation energy against La and Lu, which keep it in the valence. We haven't measured them in PBEsol. A frozen 4f shell overstates the lanthanides' contraction. In our r²SCAN tests against measured cells, insulators' volumes were typically 2% too large with Pr or Nd and 1 to 2% too small with Dy to Tm, against 0.5% too large with Y, La or Lu."], "values": {"volume_Å3_per_atom": 17.35, "density_g_per_cm3": 17.53, "formation_energy_eV_per_atom": -0.809, "band_gap_eV": 0.0, "magnetic_order_without_4f_moments": "none"}, "structure": {"origin_choice": 2, "cell": {"a": 7.467}, "sites": [["Ho", "8a", 0.125, 0.125, 0.125], ["Ir", "16d", 0.5, 0.5, 0.5]], "relaxed_in": "PBEsol", "starting_structure": "a measured one from the Crystallography Open Database", "before_relaxation": {"space_group": "Fd-3m", "origin_choice": 2, "cell": {"a": 7.503}, "sites": [["Ho", "8a", 0.125, 0.125, 0.125], ["Ir", "16d", 0.5, 0.5, 0.5]]}}, "measured": ["Measured at an unlisted temperature: a = 7.503 Å (Felcher and Koehler, Physical Review 131, 1518, 1963; COD 1523599). The relaxed volume is 1.4% smaller."], "notes_on_the_results": {"notes": ["Relaxed HoIr₂: space group Fd-3m, 6 atoms in the primitive cell, 17.35 Å³ per atom, 17.53 g/cm³", "Neighbours: Ho has 12 Ir at 3.10 Å and 4 Ho at 3.23 Å. Ir has 6 Ir at 2.64 Å and 6 Ho at 3.10 Å [icosahedron].", "Formation energy: −0.809 eV per atom, from hcp Ho (space group P6_3/mmc) and fcc Ir (space group Fm-3m).", "Magnetism: no moments. No lower state came from starting with parallel spins. Ho's 4f moment is left out, since its 4f electrons are held in the core.", "Band gap (PBEsol): none, so it is a metal. The density of states at the Fermi level, averaged over about 0.1 eV, is 0.54 per eV per atom."]}, "run_times": {"this_calculation": ["Our DFT code, PBEsol single point, 5 runs (6 atoms): from 3 s (7×7×7 k-mesh, light settings) to 9 s (7×7×7 k-mesh, spin-polarised, light settings) on 4 vCPUs (Intel Xeon), summing to 29 s.", "Our DFT code, PBEsol relaxation (6 atoms, 7×7×7 k-mesh, 5 steps): 15 s on 4 vCPUs (Intel Xeon).", "Our DFT code, PBEsol single point with band energies (6 atoms, 432 k-points, bands at 83 k-points): 9 s on 4 vCPUs (Intel Xeon).", "Together these used 3.5 vCPU-minutes."]}}